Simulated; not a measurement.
{"material": "amorphous Ho₂Mg₂O₅ on monolayer MoSe₂", "family": "amorphous insulators on monolayer channels", "design": {"channel": "MoSe2", "host": "Mg", "guest": "Ho", "share": 0.5, "nitrogen": 0}, "what": "one periodic stack of amorphous Ho₂Mg₂O₅ and monolayer MoSe₂, with two interfaces", "formula": "Ho30Mg30Mo12H8O79Se24", "method": "A stack is periodic, with one perfect trigonal prismatic sheet of 12 formula units between the two faces of a film of the insulator. The film was melted and quenched alone by the learned potential PET-MAD, with every mass set to 25 u, and four hydrogens on each face, which extra anions balance (two H₂O in an oxide). Restraints kept it within 21 Å, the anions apart, and each hydrogen on an anion near its face. That potential, with D3's dispersion, laid the sheet on the film and set the stack's height. Then r²SCAN+rVV10 relaxed its atoms for up to about eight steps at Γ, and r²SCAN at one other k-point lined up the sheet and the film's middle by the potentials at their atoms. The insulator's edges are medians over 6 cells of the glass alone, which PET-MAD quenched and r²SCAN relaxed. They are from PBE0 with 1/ε∞ of exact exchange, in one snapshot of PET-MAD's zero-point and 300 K vibrations. The sheet is cut from the 2H crystal, as r²SCAN+rVV10 relaxes that. Its edges are the free sheet's in HSE06, each moved as spin–orbit coupling moves r²SCAN's. The code is our DFT code, but for the crystal, the spin–orbit shifts and the glass's ε∞, which are VASP's.", "check_against_measurements": {"summary": "This method failed its check, against 20 barriers for holes by photoemission on MoS₂ and WS₂ of one or more layers. A change of insulator was 1.31 eV off (root mean square), where 0.5 was allowed and predicting no change gives 1.28. The values were 1.0 eV off, and the worst, one each of TiO₂ and ZnO, 2.5 eV. Three changes of channel on silica were 0.95 eV off, against 0.57. Six conduction edges by internal photoemission were from 0.4 eV too low to 1.4 eV too high. These figures are from before hydrogen was tethered to the anions in the melt. The channel's gap, which the barrier for electrons subtracts, is unchecked, as are the density, the permittivity and the bonds.", "properties": {}}, "known_limit": "Where our DFT code holds a lanthanide's 4f shell in the core, it uses pslibrary's PAW files with an added f projector. That projector was set by agreement with VASP, so a repeat in VASP isn't wholly independent.", "caveats": ["The barriers rest on the dipoles of the film's faces, which the potential and the assumed amount of hydrogen set, and the standard errors leave that out. The potential feels no long-range field, and nothing keeps a film unpolarised. So a stack's barriers are for the film's middle, between faces whose own can differ by 2 eV. An insulator that is grown on a sheet may meet it quite differently, and its screening of the sheet's gap isn't included.", "A stack has a gap if r²SCAN gives it over 0.3 eV at its one k-point. The others are averaged in, and the mean is unsound if they are the majority.", "The learned potential treated Ho as Y. DFT has Ho with its 4f shell in the core, so the edges leave out any 4f levels.", "By our own rule, a cell is partly crystallised if its cations' strongest Bragg peak is over half a perfect crystal's. Glassy ones have 0.15 to 0.4 of it, and some lie between.", "The hybrid's gaps of these glasses can miss those of real films by about 2 eV either way. Silica's is 9.9 eV against a measured 8.9 (Afanas'ev and Stesmans, 2000).", "The quick quench leaves defects in some films, such as molecules of water, or silicon with under four anions."], "this_stack": {"electron_barrier_ev": 2.6, "hole_barrier_ev": 1.334, "r2scan_gap_at_one_k_point_ev": 1.419}, "mean_of_all_stacks": {"electron_barrier_ev": 3.032, "hole_barrier_ev": 0.902, "percent_with_a_gap": 100.0}, "partly_crystallised": false, "strongest_bragg_peak_of_the_cations": 0.207, "closest_pair_across_without_hydrogen": {"atoms": "Se–O", "angstrom": 2.89}, "hydrogens_on_no_anion": 0, "oxygens_with_two_or_more_hydrogens": 0, "quench_ps": 15.0, "structure_from_learned_potential": {"lattice_angstrom": [[11.46, 0.0, 0.0], [-5.73, 9.924, 0.0], [0.0, 0.0, 25.89]], "sites_fractional": [["Mo", 0.1602, 0.6483, 0.0604], ["Se", 0.8263, 0.3124, 0.997], ["Se", 0.8277, 0.3131, 0.1254], ["Mo", 0.3269, 0.9788, 0.0622], ["Se", 0.9932, 0.6466, 0.9963], ["Se", 0.9937, 0.6453, 0.1253], ["Mo", 0.1617, 0.145, 0.0618], ["Se", 0.8268, 0.8099, 0.998], ["Se", 0.8253, 0.8113, 0.125], ["Mo", 0.3281, 0.4796, 0.0615], ["Se", 0.9949, 0.1445, 0.9981], ["Se", 0.992, 0.1445, 0.1241], ["Mo", 0.4923, 0.8114, 0.0614], ["Se", 0.1622, 0.4808, 0.9977], ["Se", 0.1602, 0.4824, 0.1234], ["Mo", 0.494, 0.3129, 0.0617], ["Se", 0.1605, 0.978, 0.9986], ["Se", 0.1596, 0.9785, 0.1263], ["Mo", 0.6596, 0.6445, 0.0615], ["Se", 0.3266, 0.3117, 0.9976], ["Se", 0.3273, 0.3133, 0.1257], ["Mo", 0.8254, 0.9767, 0.061], ["Se", 0.4934, 0.6452, 0.9973], ["Se", 0.4937, 0.646, 0.1257], ["Mo", 0.6605, 0.1469, 0.0613], ["Se", 0.3278, 0.8144, 0.997], ["Se", 0.3261, 0.8122, 0.1257], ["Mo", 0.8278, 0.4794, 0.061], ["Se", 0.4923, 0.1457, 0.9976], ["Se", 0.4948, 0.1465, 0.1257], ["Mo", 0.9935, 0.8112, 0.062], ["Se", 0.6597, 0.4784, 0.9973], ["Se", 0.6621, 0.4793, 0.1249], ["Mo", 0.993, 0.3133, 0.0609], ["Se", 0.6587, 0.9785, 0.9977], ["Se", 0.6601, 0.9787, 0.1242], ["O", 0.5871, 0.0146, 0.3457], ["O", 0.1248, 0.2184, 0.4471], ["Ho", 0.6008, 0.8231, 0.7092], ["Ho", 0.9589, 0.7137, 0.8293], ["O", 0.7854, 0.5514, 0.6973], ["Ho", 0.3185, 0.5016, 0.2594], ["O", 0.7227, 0.8021, 0.3228], ["Mg", 0.6629, 0.3079, 0.8385], ["O", 0.151, 0.4773, 0.3122], ["O", 0.9863, 0.5816, 0.7759], ["Mg", 0.4277, 0.5082, 0.6729], ["Ho", 0.1599, 0.3249, 0.7347], ["Ho", 0.2071, 0.7133, 0.7596], ["O", 0.7858, 0.8621, 0.5831], ["Ho", 0.9364, 0.982, 0.3182], ["Mg", 0.1638, 0.3078, 0.5919], ["O", 0.1833, 0.8284, 0.8216], ["O", 0.2139, 0.4284, 0.6537], ["O", 0.6254, 0.3968, 0.7823], ["O", 0.0172, 0.9406, 0.8113], ["O", 0.8305, 0.3266, 0.3044], ["Mg", 0.5515, 0.428, 0.3181], ["O", 0.7563, 0.775, 0.4689], ["O", 0.5953, 0.2618, 0.5697], ["O", 0.5752, 0.5209, 0.4055], ["Ho", 0.9302, 0.5266, 0.3361], ["Mg", 0.4072, 0.8707, 0.5144], ["Ho", 0.9048, 0.7939, 0.5351], ["O", 0.6646, 0.2516, 0.4317], ["O", 0.2923, 0.2431, 0.5882], ["O", 0.4274, 0.7221, 0.3626], ["O", 0.9912, 0.0866, 0.7217], ["Mg", 0.4107, 0.6302, 0.792], ["Ho", 0.1448, 0.3038, 0.3646], ["Ho", 0.5483, 0.7273, 0.5746], ["O", 0.355, 0.3208, 0.7013], ["O", 0.6663, 0.0385, 0.7003], ["O", 0.2778, 0.4912, 0.4254], ["Ho", 0.8008, 0.1831, 0.3647], ["O", 0.3118, 0.9989, 0.3954], ["O", 0.2787, 0.1743, 0.7925], ["O", 0.5836, 0.5349, 0.2476], ["O", 0.9075, 0.6058, 0.4194], ["Mg", 0.441, 0.5631, 0.3826], ["O", 0.6057, 0.0224, 0.2468], ["Mg", 0.9871, 0.3319, 0.2714], ["O", 0.8675, 0.0309, 0.3986], ["O", 0.9553, 0.1794, 0.3123], ["O", 0.3533, 0.0363, 0.6124], ["O", 0.4182, 0.0392, 0.494], ["O", 0.5212, 0.6055, 0.7395], ["O", 0.4497, 0.6991, 0.6493], ["O", 0.498, 0.1278, 0.839], ["O", 0.4773, 0.23, 0.3316], ["Mg", 0.2878, 0.3661, 0.478], ["Ho", 0.2789, 0.0445, 0.8517], ["O", 0.7784, 0.7173, 0.8048], ["Ho", 0.5676, 0.1058, 0.6373], ["O", 0.3712, 0.4305, 0.3269], ["Ho", 0.7524, 0.3527, 0.7242], ["Ho", 0.4601, 0.2073, 0.4195], ["O", 0.5095, 0.6873, 0.8563], ["O", 0.0084, 0.4988, 0.6197], ["Ho", 0.2619, 0.0679, 0.5349], ["Ho", 0.5646, 0.8406, 0.2965], ["Mg", 0.0441, 0.0321, 0.4225], ["Ho", 0.9851, 0.3955, 0.8156], ["O", 0.2655, 0.7359, 0.4549], ["O", 0.8235, 0.1003, 0.5025], ["Mg", 0.6166, 0.5871, 0.4753], ["O", 0.9783, 0.3579, 0.4029], ["Mg", 0.1843, 0.896, 0.6387], ["Ho", 0.2065, 0.7546, 0.2712], ["O", 0.1757, 0.4113, 0.5295], ["Ho", 0.1124, 0.8009, 0.42], ["Ho", 0.5027, 0.3889, 0.5581], ["Mg", 0.5171, 0.096, 0.2923], ["Mg", 0.7992, 0.0404, 0.5726], ["O", 0.9871, 0.6402, 0.262], ["O", 0.1661, 0.7371, 0.675], ["O", 0.1561, 0.0072, 0.6857], ["Ho", 0.2304, 0.6151, 0.6239], ["O", 0.7117, 0.5139, 0.5146], ["O", 0.6054, 0.9873, 0.5764], ["Mg", 0.3149, 0.1682, 0.6548], ["O", 0.1275, 0.3408, 0.2247], ["Mg", 0.9682, 0.6172, 0.6654], ["Mg", 0.6726, 0.5732, 0.7567], ["O", 0.3197, 0.9672, 0.28], ["O", 0.077, 0.9334, 0.5862], ["Mg", 0.7923, 0.4419, 0.4585], ["O", 0.9584, 0.3292, 0.7226], ["Mg", 0.4459, 0.2693, 0.7558], ["O", 0.1528, 0.7066, 0.3525], ["Mg", 0.2808, 0.0704, 0.3292], ["O", 0.8445, 0.4695, 0.8675], ["Ho", 0.6464, 0.1433, 0.5074], ["O", 0.4608, 0.5542, 0.5156], ["Mg", 0.8558, 0.1341, 0.7521], ["Ho", 0.9682, 0.9875, 0.6468], ["Mg", 0.7457, 0.9405, 0.456], ["O", 0.3744, 0.7085, 0.253], ["Ho", 0.9934, 0.2941, 0.4805], ["O", 0.5689, 0.5568, 0.6168], ["Ho", 0.563, 0.0394, 0.777], ["O", 0.7654, 0.293, 0.6443], ["O", 0.7546, 0.5531, 0.3246], ["O", 0.7958, 0.8188, 0.6915], ["O", 0.9691, 0.1713, 0.6103], ["O", 0.3477, 0.7116, 0.5548], ["Ho", 0.0227, 0.1169, 0.8694], ["O", 0.7624, 0.2363, 0.7948], ["O", 0.1485, 0.1192, 0.3487], ["O", 0.3883, 0.2716, 0.4872], ["O", 0.9171, 0.8569, 0.2466], ["O", 0.5662, 0.9199, 0.4676], ["Ho", 0.8104, 0.4402, 0.5787], ["Mg", 0.9487, 0.3163, 0.648], ["Mg", 0.8647, 0.8902, 0.7624], ["Ho", 0.434, 0.8943, 0.4037], ["Mg", 0.2247, 0.5987, 0.3798], ["Mg", 0.1286, 0.049, 0.754], ["O", 0.8896, 0.6606, 0.6021], ["O", 0.4333, 0.811, 0.7633], ["O", 0.0251, 0.2303, 0.8019], ["O", 0.8518, 0.3593, 0.5119], ["O", 0.9874, 0.8643, 0.3759], ["O", 0.819, 0.9442, 0.8922], ["Mg", 0.2909, 0.5922, 0.4934], ["O", 0.1834, 0.1098, 0.9033], ["Ho", 0.7802, 0.6997, 0.3843], ["O", 0.0816, 0.9279, 0.481], ["Mg", 0.7495, 0.6597, 0.6471], ["O", 0.0103, 0.3125, 0.8916], ["O", 0.7283, 0.9411, 0.7836], ["O", 0.2142, 0.5222, 0.7798], ["Mg", 0.8152, 0.6573, 0.2604], ["Mg", 0.6974, 0.8145, 0.8419], ["O", 0.5239, 0.1702, 0.7168], ["H", 0.9886, 0.8789, 0.2223], ["H", 0.5703, 0.4922, 0.2144], ["H", 0.5969, 0.0167, 0.2099], ["H", 0.1091, 0.2743, 0.1987], ["H", 0.7792, 0.9507, 0.924], ["H", 0.4753, 0.6555, 0.8903], ["H", 0.8532, 0.4615, 0.9043], ["H", 0.0136, 0.3469, 0.9257]]}, "structure_after_r2scan": {"lattice_angstrom": [[11.46, 0.0, 0.0], [-5.73, 9.924, 0.0], [0.0, 0.0, 25.89]], "sites_fractional": [["Mo", 0.1067, 0.621, 0.0617], ["Se", 0.7735, 0.2854, 0.9973], ["Se", 0.7736, 0.2854, 0.1262], ["Mo", 0.2735, 0.9526, 0.0621], ["Se", 0.94, 0.6206, 0.9977], ["Se", 0.9394, 0.6175, 0.1267], ["Mo", 0.108, 0.1186, 0.0625], ["Se", 0.7727, 0.7836, 0.9992], ["Se", 0.7724, 0.7843, 0.1278], ["Mo", 0.2731, 0.4516, 0.0625], ["Se", 0.9412, 0.1179, 0.9989], ["Se", 0.9409, 0.1199, 0.1267], ["Mo", 0.4394, 0.7849, 0.0626], ["Se", 0.1084, 0.4545, 0.9983], ["Se", 0.106, 0.4551, 0.1254], ["Mo", 0.4393, 0.2846, 0.0618], ["Se", 0.1055, 0.9514, 0.9982], ["Se", 0.108, 0.9523, 0.1268], ["Mo", 0.606, 0.6182, 0.063], ["Se", 0.2723, 0.2844, 0.9975], ["Se", 0.2746, 0.2855, 0.1266], ["Mo", 0.7736, 0.9512, 0.063], ["Se", 0.4401, 0.6184, 0.9986], ["Se", 0.4386, 0.6181, 0.1273], ["Mo", 0.6068, 0.119, 0.0618], ["Se", 0.2744, 0.7868, 0.9977], ["Se", 0.2728, 0.7861, 0.1268], ["Mo", 0.7739, 0.4519, 0.0617], ["Se", 0.4394, 0.1185, 0.9972], ["Se", 0.4406, 0.119, 0.1263], ["Mo", 0.9396, 0.7851, 0.0633], ["Se", 0.6064, 0.4525, 0.998], ["Se", 0.607, 0.4505, 0.126], ["Mo", 0.9404, 0.2863, 0.0619], ["Se", 0.6069, 0.9509, 0.9983], ["Se", 0.6064, 0.9521, 0.1262], ["O", 0.5878, 0.0323, 0.3566], ["O", 0.1398, 0.2294, 0.4554], ["Ho", 0.6112, 0.8181, 0.7044], ["Ho", 0.9727, 0.7037, 0.8186], ["O", 0.7868, 0.5409, 0.6923], ["Ho", 0.3218, 0.5164, 0.2669], ["O", 0.7358, 0.8281, 0.3205], ["Mg", 0.6788, 0.3, 0.8355], ["O", 0.1514, 0.4916, 0.3185], ["O", 0.9976, 0.5835, 0.7591], ["Mg", 0.4405, 0.5056, 0.6698], ["Ho", 0.1763, 0.3203, 0.7309], ["Ho", 0.2271, 0.71, 0.7529], ["O", 0.7961, 0.863, 0.5804], ["Ho", 0.9466, 0.0078, 0.3207], ["Mg", 0.1802, 0.3082, 0.5922], ["O", 0.1955, 0.8177, 0.8148], ["O", 0.2274, 0.4268, 0.6537], ["O", 0.64, 0.3927, 0.7811], ["O", 0.0317, 0.9344, 0.8067], ["O", 0.8394, 0.3456, 0.3099], ["Mg", 0.5481, 0.4444, 0.3223], ["O", 0.773, 0.7843, 0.4674], ["O", 0.6146, 0.2714, 0.5714], ["O", 0.589, 0.5399, 0.4017], ["Ho", 0.9376, 0.5512, 0.3316], ["Mg", 0.4491, 0.9166, 0.539], ["Ho", 0.9179, 0.7981, 0.533], ["O", 0.6874, 0.2676, 0.4342], ["O", 0.3104, 0.2465, 0.5843], ["O", 0.4386, 0.7417, 0.3713], ["O", 0.0106, 0.0844, 0.718], ["Mg", 0.4245, 0.6282, 0.7894], ["Ho", 0.1513, 0.3223, 0.3715], ["Ho", 0.5601, 0.7231, 0.57], ["O", 0.3671, 0.3126, 0.698], ["O", 0.6822, 0.0347, 0.6973], ["O", 0.2797, 0.504, 0.431], ["Ho", 0.8103, 0.2009, 0.3705], ["O", 0.3177, 0.0106, 0.3988], ["O", 0.296, 0.1596, 0.7897], ["O", 0.5067, 0.4969, 0.2514], ["O", 0.91, 0.616, 0.4131], ["Mg", 0.4446, 0.5784, 0.39], ["O", 0.6161, 0.0422, 0.2556], ["Mg", 0.9965, 0.3505, 0.2768], ["O", 0.8751, 0.0427, 0.4005], ["O", 0.9654, 0.2012, 0.3175], ["O", 0.3687, 0.0223, 0.6019], ["O", 0.4427, 0.0529, 0.4918], ["O", 0.5323, 0.6023, 0.7365], ["O", 0.4613, 0.6948, 0.6451], ["O", 0.5154, 0.117, 0.8378], ["O", 0.4851, 0.2482, 0.337], ["Mg", 0.3081, 0.3865, 0.4822], ["Ho", 0.2963, 0.0309, 0.8471], ["O", 0.7931, 0.7126, 0.8], ["Ho", 0.5853, 0.1135, 0.6381], ["O", 0.3637, 0.4437, 0.3361], ["Ho", 0.7718, 0.3548, 0.7233], ["Ho", 0.4799, 0.2148, 0.421], ["O", 0.525, 0.6843, 0.8535], ["O", 0.0202, 0.5006, 0.6227], ["Ho", 0.2725, 0.0756, 0.5278], ["Ho", 0.5692, 0.8618, 0.3065], ["Mg", 0.0549, 0.0468, 0.424], ["Ho", 0.0038, 0.3846, 0.8108], ["O", 0.2473, 0.7329, 0.4489], ["O", 0.8371, 0.1129, 0.5046], ["Mg", 0.6398, 0.5936, 0.4728], ["O", 0.9844, 0.3606, 0.4119], ["Mg", 0.193, 0.8868, 0.6299], ["Ho", 0.2266, 0.7817, 0.2723], ["O", 0.1934, 0.436, 0.5375], ["Ho", 0.1172, 0.8136, 0.4161], ["Ho", 0.5224, 0.3947, 0.5558], ["Mg", 0.5238, 0.1135, 0.3], ["Mg", 0.8104, 0.0428, 0.5733], ["O", 0.0112, 0.6665, 0.2572], ["O", 0.1912, 0.7381, 0.6707], ["O", 0.1703, 0.9987, 0.6799], ["Ho", 0.2412, 0.6074, 0.6183], ["O", 0.7383, 0.5299, 0.5157], ["O", 0.6224, 0.0021, 0.5789], ["Mg", 0.3246, 0.1619, 0.6489], ["O", 0.1344, 0.3615, 0.2264], ["Mg", 0.9875, 0.6199, 0.6721], ["Mg", 0.6802, 0.5663, 0.7534], ["O", 0.3288, 0.9922, 0.2818], ["O", 0.0931, 0.9466, 0.5806], ["Mg", 0.823, 0.4577, 0.4589], ["O", 0.9757, 0.3235, 0.7221], ["Mg", 0.4611, 0.2635, 0.7524], ["O", 0.1556, 0.7225, 0.3487], ["Mg", 0.2866, 0.0892, 0.3335], ["O", 0.8769, 0.4772, 0.859], ["Ho", 0.6724, 0.1656, 0.5088], ["O", 0.4827, 0.5547, 0.5143], ["Mg", 0.8709, 0.1278, 0.7474], ["Ho", 0.9814, 0.9842, 0.643], ["Mg", 0.7569, 0.949, 0.4589], ["O", 0.3871, 0.7281, 0.2601], ["Ho", 0.0111, 0.305, 0.4873], ["O", 0.5838, 0.5583, 0.6139], ["Ho", 0.5837, 0.0352, 0.7742], ["O", 0.7816, 0.2929, 0.6447], ["O", 0.7678, 0.5869, 0.3143], ["O", 0.808, 0.8191, 0.6882], ["O", 0.9853, 0.171, 0.6094], ["O", 0.3645, 0.7269, 0.5532], ["Ho", 0.0405, 0.102, 0.8634], ["O", 0.7808, 0.2332, 0.7923], ["O", 0.1543, 0.1379, 0.3537], ["O", 0.4073, 0.2837, 0.485], ["O", 0.9556, 0.9071, 0.2452], ["O", 0.5781, 0.9212, 0.4777], ["Ho", 0.8285, 0.4525, 0.5832], ["Mg", 0.9645, 0.3168, 0.6472], ["Mg", 0.8781, 0.8875, 0.7583], ["Ho", 0.4412, 0.9077, 0.4186], ["Mg", 0.2298, 0.6196, 0.3823], ["Mg", 0.1463, 0.0413, 0.7489], ["O", 0.9192, 0.6785, 0.6044], ["O", 0.45, 0.8087, 0.7596], ["O", 0.0513, 0.2274, 0.7994], ["O", 0.871, 0.3734, 0.5164], ["O", 0.9954, 0.8788, 0.3715], ["O", 0.8384, 0.9361, 0.8897], ["Mg", 0.2853, 0.6133, 0.4926], ["O", 0.1979, 0.0905, 0.9006], ["Ho", 0.7883, 0.7193, 0.3801], ["O", 0.0894, 0.9346, 0.4785], ["Mg", 0.7645, 0.6615, 0.6444], ["O", 0.0061, 0.2864, 0.8871], ["O", 0.7427, 0.9387, 0.781], ["O", 0.2263, 0.519, 0.777], ["Mg", 0.8719, 0.715, 0.2602], ["Mg", 0.7135, 0.8092, 0.8386], ["O", 0.5442, 0.1671, 0.7171], ["H", 0.0383, 0.9393, 0.2263], ["H", 0.5572, 0.5039, 0.2207], ["H", 0.6044, 0.0332, 0.2189], ["H", 0.1208, 0.278, 0.2123], ["H", 0.797, 0.9574, 0.9177], ["H", 0.4901, 0.6528, 0.8874], ["H", 0.89, 0.4762, 0.8958], ["H", 0.9817, 0.3051, 0.9203]]}, "definitions": "The barrier for holes is the channel's valence edge less the insulator's, and that for electrons is the insulator's conduction edge less the channel's. By our own rule, the glass's valence edge passes over one filled level for every 20 anions, which in oxides usually puts it 0.2 to 0.7 eV under the highest, and with nitrogen can put it further. Its conduction edge passes over up to as many empty levels that are spread over fewer than ten atoms.", "run_times": ["r²SCAN and HSE06 on the channel in our DFT code, 2 runs (3 to 12 atoms): 10 to 58 s each on 16 vCPUs (AMD EPYC).", "melt, quench and vibrations of the glass with PET-MAD, 6 runs (108 atoms): 974 to 2,386 s each on 4 vCPUs (AMD EPYC, Intel Xeon).", "r²SCAN relaxation of the glass in our DFT code, 6 runs (108 atoms): 104 to 237 s each on 16 vCPUs (AMD EPYC).", "levels of the glass in our DFT code, once with HSE06 and twice with dielectric-dependent PBE0, 6 runs (108 atoms): 249 to 486 s each on 16 vCPUs (AMD EPYC, Intel Xeon).", "melt and quench of the film with PET-MAD, 16 runs (147 atoms): 894 to 2,949 s each on 4 vCPUs (AMD EPYC, Intel Xeon).", "relaxation of the sheet on the film with PET-MAD and D3, 16 runs (183 atoms): 288 to 731 s each on 4 vCPUs (AMD EPYC, Intel Xeon).", "r²SCAN+rVV10 relaxation of the stack in our DFT code, 16 runs (183 atoms): 102 to 398 s each on 16 vCPUs (AMD EPYC, Intel Xeon)."]}